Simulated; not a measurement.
{"formula": "In0.622Ga0.378As", "space_group": "F-43m", "property": "random alloy", "of": {"alloy": "In1-xGaxAs", "x": 0.378}, "method": {"name": "r²SCAN+rVV10 on a special quasirandom cell of 90 atoms, at 0 K and without the entropy of mixing; the gap is HSE06's without spin–orbit coupling, self-consistent on one k-point, plus what a dense mesh adds in the end members, and with degenerate band edges averaged", "program": "The DFT code, and icet 4.0 for the arrangement", "known_error": "In our tests on 14 alloys of tetrahedral semiconductors, the gap (with spin–orbit coupling, where that was calculated) was on average 0.2 eV narrower than the measured one (mostly at low temperature); outside the nitrides the bowing was on average 0.1 eV off, and usually too small; and six alloys' interaction parameters lay on average 0.03 eV from those fitted to phase diagrams, usually above."}, "notes": ["The gap with spin–orbit coupling is HSE06's, less the 0.10 eV that the coupling takes from the end members' gaps in r²SCAN+rVV10, in proportion.", "The distances are means over each shared site's 4 nearest atoms.", "The formation energy is relative to α-Ga, fcc In and grey As.", "Our list of phases has no other structure of this formula, so none was compared."], "structure": {"cell": {"a": 5.916}, "sites": [[{"In": 0.622, "Ga": 0.378}, "4a", 0, 0, 0], ["As", "4c", 0.25, 0.25, 0.25]], "relaxed_in": "r²SCAN+rVV10", "starting_structure": "one between the relaxed InAs and GaAs, both begun in the structure of InAs, which is a measured one from the Crystallography Open Database"}, "values": {"band_gap_eV": 0.69, "band_gap_with_spin_orbit_eV": 0.59, "gap_type": "direct", "valence_top_at": "Γ", "conduction_bottom_at": "Γ", "bowing_at_this_x_eV": 0.53, "end_members_gaps_in_this_structure_eV": {"InAs": 0.43, "GaAs": 1.45}, "mixing_energy_meV_per_atom": 16.5, "interaction_parameter_eV_per_shared_site": 0.14, "formation_energy_eV_per_atom": -0.374, "density_g_per_cm3": 5.54, "volume_Å3_per_atom": 25.89, "volume_above_vegards_law_percent": -0.1, "mean_nearest_neighbour_distances_Å": {"In–As": 2.62, "Ga–As": 2.47}}, "ground_state": {"method": "r²SCAN+rVV10", "program": "dft", "energy_above_hull_meV_per_atom": 16}, "notes_on_the_results": {"notes": ["The structure is the supercell's average, in InAs's symmetry, and the atoms lie up to 0.24 Å from its sites. A learned potential took the relaxation's first steps, and DFT finished it."]}, "run_times": {"this_property": ["The learned potential PET-MAD, first guess at the structure, which DFT may not use, 2 runs (2 atoms): 10 to 12 s each on 4 vCPUs.", "r²SCAN+rVV10 single point, 8 runs (2 atoms): from 2 s (6×6×6 k-mesh, light settings) to 12 s (6×6×6 k-mesh, spin-polarised) on 4 vCPUs, summing to 37 s.", "r²SCAN+rVV10 relaxation, 2 runs (2 atoms, 4 steps): 4 s (7×7×7 k-mesh) and 22 s (12×12×12 k-mesh) on 4 vCPUs.", "r²SCAN+rVV10 relaxation (90 atoms, 2×2×2 k-mesh, 4 steps): 24 min on 16 vCPUs (AMD EPYC).", "r²SCAN+rVV10 single point with band energies, 7 runs (2 atoms): from 1 s (6×6×6 k-mesh, bands at 2 k-points) to 5 s (7×7×7 k-mesh, bands at 8 k-points) on 4 vCPUs, summing to 20 s.", "r²SCAN+rVV10 single point with band energies (90 atoms, 1 k-point, bands at 5 k-points): 8.3 min on 16 vCPUs (Intel Xeon).", "The learned potential PET-MAD, relaxations of the shaken end members, with the choice of their supercell (90 atoms): 44 s on 4 vCPUs (AMD EPYC).", "HSE06 single point with band energies, 4 runs (2 atoms, bands at 4 k-points): from 11 s to 23 s (both of those: 7×7×7 k-mesh) on 16 vCPUs (AMD EPYC), summing to 71 s.", "icet and the learned potential PET-MAD, search for a special quasirandom structure, and its relaxation to start DFT from (90 atoms): 35 s on 4 vCPUs (Intel Xeon).", "r²SCAN+rVV10+SOC single point with band energies, 2 runs (2 atoms, 45 k-points, bands at 4 k-points): 6 s each on 4 vCPUs (AMD EPYC).", "HSE06 single point with unfolded bands (90 atoms, 1 k-point, bands at 2 k-points): 15 min on 32 vCPUs (AMD EPYC).", "Together these used 17 vCPU-hours.", "Its runs, timed or not, include those on its pure end members."]}}